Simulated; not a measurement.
{"formula": "LaBi2O4Cl", "space_group": "P4/mmm", "property": "band gap", "method": {"name": "HSE06, without phonons or spin–orbit coupling, but for the values that name the coupling", "program": "dft", "known_error": "In our tests on 56 compounds of Tl, Pb or Bi, HSE06 without spin–orbit coupling missed the measured gap by 0.5 eV on average, and was usually too wide."}, "notes": ["The change that spin–orbit coupling makes to the gap is from HSE06 made self-consistent with it.", "In our tests on 16 gaps under 4 eV, HSE06 with the coupling was 0.2 eV narrower than measured on average, and it can be 1 eV narrower in an ionic crystal."], "values": {"band_gap_eV": 2.2, "gap_type": "indirect", "valence_top_at": "R", "conduction_bottom_at": "Γ", "least_direct_gap_eV": 2.76, "least_direct_gap_at": "Γ", "band_gap_with_spin_orbit_eV": 2.01, "least_direct_gap_with_spin_orbit_eV": 2.59}, "measured": ["Measured on LaBi2ClO4 (P21/c): band gap 2.79 eV (powder, optical absorption edge)."], "structure": {"cell": {"a": 3.953, "c": 9.157}, "sites": [["La", "1a", 0, 0, 0], ["Bi", "2h", 0.5, 0.5, 0.2828], ["O", "4i", 0, 0.5, 0.1662], ["Cl", "1b", 0, 0, 0.5]], "relaxed_in": "r²SCAN", "starting_structure": "a calculated one from the Materials Project"}, "ground_state": {"method": "r²SCAN", "program": "dft", "energy_above_hull_meV_per_atom": 0, "band_gap_eV": 1.68, "band_gap_with_spin_orbit_eV": 1.5, "magnetic_order": "none"}, "run_times": {"this_property": ["HSE06 single point with band energies (8 atoms, 64 k-points, bands at 2 k-points): 10 s on 16 vCPUs (AMD EPYC).", "HSE06 single point (8 atoms, 36 k-points): 11 s on 16 vCPUs (AMD EPYC).", "HSE06+SOC single point (8 atoms, 36 k-points): 18 s on 16 vCPUs (AMD EPYC).", "Together these used 10 vCPU-minutes."]}}